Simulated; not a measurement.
{"reaction": "TaF4(NMe2) → TaF4 + NMe2", "what": "Loss of NMe2 from (dimethylamido)tetrafluorotantalum as a radical, in the gas", "ligands": {"NMe2": "dimethylamido"}, "about": "Each species is calculated as one uncharged molecule in vacuum, in its lowest form found, whatever its form in a real solid, liquid or vapour. Molecules are chosen to fill series, and some have never been made.", "series": ["Loss of X from TaF4X as a radical, in the gas", "Loss of NMe2 from Ta(NMe2)Z4 as a radical, in the gas"], "method": {"program": "The DFT code, in Gaussian basis sets, with all electrons and scalar relativity (X2C).", "structures": "Shapes, conformers and spins were searched with the learned potential OrbMol-v2. The lowest few of each spin were then relaxed in PBE0-D3(BJ), which also gave the harmonic vibrations. That used x2c-TZVPPall on C and H, and the energies' basis on other atoms.", "energies": "Single points on those structures, each with a search for lower electronic states, in x2c-TZVPPall (quadruple zeta from K on) with added diffuse functions, and with no counterpoise correction. Open shells are unrestricted, and so is a singlet where that lowers it. Each species has the spin that is lowest in ωB97M-V, which is the main method. ωB97M(2) is a double hybrid. Its second-order term can fail badly for a partly filled d shell, above all in the first row.", "CCSD(T)": "On restricted Hartree–Fock orbitals, in x2c-TZVPPall, plus MP2's change on going to x2c-QZVPPall with added diffuse functions. Hf to Hg instead have cc-pwCVTZ-PP and cc-pwCVQZ-PP, with core potentials. The valence is correlated, with any shells just under it, and the rest is frozen. It isn't extrapolated to a complete basis.", "thermal_terms": "An ideal gas at 1 bar, of rigid rotors with PBE0-D3(BJ)'s unscaled harmonic vibrations. The entropy of modes under about 100 cm⁻¹ is damped by Grimme's formula. Only one conformer counts, so entropies and free energies of floppy molecules are rough. All the methods share these terms, and the spin–orbit shift.", "charges_and_bond_orders": "Intrinsic charges and spin populations come from the DFT code's own form of intrinsic atomic orbitals, and bond orders are Wiberg–Mayer indices in similar orbitals.", "spin_orbit_coupling": "Its shift is that of self-consistent two-component PBE0, in a triple-zeta basis with spin–orbit core potentials on heavy atoms. A light degenerate radical has its first-order lowering instead, and a free F, Cl or Br atom has its hydride's shift plus that lowering (an atom's from the DFT code's built-in PBE atom)."}, "check_against_measurements": "This reaction counts as unchecked, as the check had too few cases like it. On 30 measured transition metals' bond enthalpies (nearly all to F, Cl or methyl, and none of them to Zr or Hf), ωB97M-V is off by a mean of 18 kJ/mol (4.8%), and passes the marks that were set beforehand.", "check_of_the_search": "Of 139 random reactions that were searched again, with 2.5 times the effort and other random starts, 0 of 263 species and 2 of 32 saddles came out over 4 kJ/mol lower. The largest fall in a barrier was 41 kJ/mol (13%). The reaction enthalpies moved by a mean of 0.1 kJ/mol (0.04%). That leaves out 1 whose repeat hadn't ended.", "products_less_reactants": {"enthalpy_at_298_K_kJ_per_mol": {"ωB97M-V": 352.5, "PBE0-D3(BJ)": 343.3, "r²SCAN-D4": 340.5, "ωB97M(2)": 368.3, "CCSD(T)": 369.1}, "agreement": "The 5 values agree on its sign. They span 29 kJ/mol, or 8% of ωB97M-V's.", "its_parts_kJ_per_mol": {"ωB97M-V electronic energy": 366.8, "spin–orbit shift": -1.0, "PBE0-D3(BJ) zero-point energy": -15.7, "heating to 298 K": 2.4}, "PBE0-D3(BJ)_entropy_at_298_K_J_per_mol_K": 191, "ωB97M-V_Gibbs_energy_at_1_bar_kJ_per_mol": {"298 K": 296, "500 K": 256, "700 K": 218}, "D3(BJ)_dispersion's_part_of_PBE0's_value_kJ_per_mol": 12.2}, "the_broken_bond_in_PBE0-D3(BJ)": {"ligand": "NMe2", "distances_Å": {"Ta–N": 1.937}, "bond_order": 1.12, "relaxed_force_constant_N_per_m": 398, "ligand's_intrinsic_charge_e": -0.16, "ligand's_Bader_charge_e": -0.39, "electronic_energy_to_part_the_unrelaxed_fragments_kJ_per_mol": 415, "their_relaxation_afterwards_kJ_per_mol": {"the rest": -55, "the ligand": -3}}, "ceilings_on_the_rate": {"method": "A rough ceiling, as no path was searched: the equilibrium constant, times the rate at which the two products would rejoin if every collision of hard spheres 5 Å across did so, and at most kT/h. A barrier to rejoining, a change of spin or the need to line up makes the real rate lower, perhaps by powers of ten. It's the forward rate alone, in the high-pressure limit, so a small molecule at a reactor's pressure can be far slower, and a surface far faster. The rates aren't checked against measurements, and an error of 10 kJ/mol changes one 8-fold at 300 °C. The methods share their entropies, whose error can be tenfold too, and isn't in the spread.", "200 °C": {"log10_of_the_rate_per_s": {"ωB97M-V": -19.1, "PBE0-D3(BJ)": -18.1, "r²SCAN-D4": -17.7, "ωB97M(2)": -20.8, "CCSD(T)": -20.9}, "spread_across_methods_in_powers_of_ten": 3.2, "in_ωB97M-V": {"set_by": "the products' parting", "ΔH_kJ_per_mol": 351, "log10_of_the_prefactor_of_exp(−ΔH/RT)_per_s": 19.7}}, "300 °C": {"log10_of_the_rate_per_s": {"ωB97M-V": -12.3, "PBE0-D3(BJ)": -11.5, "r²SCAN-D4": -11.2, "ωB97M(2)": -13.8, "CCSD(T)": -13.8}, "spread_across_methods_in_powers_of_ten": 2.6, "in_ωB97M-V": {"set_by": "the products' parting", "ΔH_kJ_per_mol": 350, "log10_of_the_prefactor_of_exp(−ΔH/RT)_per_s": 19.6}}, "400 °C": {"log10_of_the_rate_per_s": {"ωB97M-V": -7.6, "PBE0-D3(BJ)": -6.9, "r²SCAN-D4": -6.6, "ωB97M(2)": -8.8, "CCSD(T)": -8.9}, "spread_across_methods_in_powers_of_ten": 2.2, "in_ωB97M-V": {"set_by": "the products' parting", "ΔH_kJ_per_mol": 349, "log10_of_the_prefactor_of_exp(−ΔH/RT)_per_s": 19.5}}}, "species": [{"species": "TaF4(NMe2)", "name": "(dimethylamido)tetrafluorotantalum", "formula": "C2H6F4NTa", "spin": "singlet", "starts_relaxed": {"by the learned potential": 24, "by DFT, until clearly higher": 1}, "in_PBE0-D3(BJ)": {"bonds_to_the_centre": [{"ligand": "F", "count": 2, "distances_Å": {"Ta–F": 1.881}, "bond_order": 0.79, "relaxed_force_constant_N_per_m": 421, "ligand's_intrinsic_charge_e": -0.48}, {"ligand": "F", "count": 2, "distances_Å": {"Ta–F": 1.869}, "bond_order": 0.78, "relaxed_force_constant_N_per_m": 430, "ligand's_intrinsic_charge_e": -0.48}, {"ligand": "NMe2", "count": 1, "distances_Å": {"Ta–N": 1.937}, "bond_order": 1.12, "relaxed_force_constant_N_per_m": 398, "ligand's_intrinsic_charge_e": -0.16}], "angles_degrees": {"F–Ta–F": [89, 130, 174], "F–Ta–N": [93, 115]}, "centre's_charge_e": {"intrinsic": 2.1, "Bader": 3.11}, "dipole_moment_D": 3.68, "highest_filled_level_eV": -7.88, "orbital_gap_eV": 5.75, "zero_point_energy_kJ_per_mol": 240.1, "entropy_at_298_K_J_per_mol_K": 429, "strongest_harmonic_infrared_bands_[cm⁻¹,km/mol]": [[640, 241], [671, 181], [697, 90], [1016, 141], [3026, 106]], "atoms_Å": "Ta 0.000 0.000 0.000; F 0.525 -1.688 0.644; F -0.339 1.752 -0.594; F 1.282 -0.161 -1.351; F 0.165 0.665 1.739; C -2.793 0.208 -1.114; N -1.773 -0.616 -0.476; C -2.270 -1.967 -0.244; H -2.432 1.218 -1.288; H -3.081 -0.234 -2.073; H -3.684 0.255 -0.480; H -3.155 -1.933 0.399; H -2.559 -2.425 -1.195; H -1.516 -2.589 0.229"}}, {"species": "TaF4", "name": "tantalum tetrafluoride", "formula": "F4Ta", "spin": "doublet", "⟨S²⟩_in_ωB97M-V": 0.751, "starts_relaxed": {"by the learned potential": 16, "by DFT, until clearly higher": 5}, "in_PBE0-D3(BJ)": {"bonds_to_the_centre": [{"ligand": "F", "count": 4, "distances_Å": {"Ta–F": 1.857}, "bond_order": 0.85, "relaxed_force_constant_N_per_m": 473, "ligand's_intrinsic_charge_e": -0.47}], "angles_degrees": {"F–Ta–F": [97, 140]}, "centre's_charge_e": {"intrinsic": 1.87, "Bader": 2.7}, "centre's_intrinsic_spin_population": 0.96, "dipole_moment_D": 0.0, "highest_filled_level_eV": -6.6, "orbital_gap_eV": 3.92, "zero_point_energy_kJ_per_mol": 21.7, "entropy_at_298_K_J_per_mol_K": 340, "strongest_harmonic_infrared_bands_[cm⁻¹,km/mol]": [[161, 44], [672, 56], [682, 401]], "atoms_Å": "Ta 0.000 0.000 0.000; F 0.083 1.720 -0.693; F -1.391 0.309 1.191; F 1.829 -0.321 0.011; F -0.521 -1.708 -0.510"}}, {"species": "NMe2", "name": "dimethylaminyl radical", "formula": "C2H6N", "smiles": "C[N]C", "spin": "doublet", "⟨S²⟩_in_ωB97M-V": 0.754}], "run_times": ["search over shapes, conformers and spins, with the learned potential OrbMol-v2, 3 runs (5 to 14 atoms): 11 to 38 s each on 4 vCPUs (AMD EPYC, Intel Xeon).", "PBE0-D3(BJ) relaxations and vibrations, in the DFT code (14 atoms): 228 s on 8 vCPUs (AMD EPYC).", "single points in four functionals, with PBE0's charges and bond orders, in the DFT code (14 atoms): 131 s on 8 vCPUs (AMD EPYC).", "PBE0-D3(BJ) relaxations and vibrations, in the DFT code, 2 runs (5 to 9 atoms): 16 to 732 s each on 4 vCPUs (AMD EPYC).", "single points in four functionals, with PBE0's charges and bond orders, in the DFT code, 2 runs (5 to 9 atoms): 31 to 60 s each on 4 vCPUs (AMD EPYC).", "PBE0 single points without and with spin–orbit coupling, in the DFT code (14 atoms): 11 s on 8 vCPUs (AMD EPYC).", "CCSD(T) in a triple-zeta basis, and MP2 in a quadruple-zeta one, in the DFT code (14 atoms): 412 s on 16 vCPUs (AMD EPYC).", "PBE0 single points without and with spin–orbit coupling, in the DFT code, 2 runs (5 to 9 atoms): 18 to 23 s each on 4 vCPUs (AMD EPYC).", "CCSD(T) in a triple-zeta basis, and MP2 in a quadruple-zeta one, in the DFT code, 2 runs (5 to 9 atoms): 28 to 168 s each on 8 vCPUs (AMD EPYC).", "PBE0-D3(BJ) single points of the two unrelaxed fragments, in the DFT code (5 atoms): 18 s on 4 vCPUs (AMD EPYC)."]}